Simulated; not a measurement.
{"formula": "Tl4Ta2Se11", "space_group": "P-1", "property": "spin–orbit splittings at the band edges", "method": {"name": "r²SCAN with spin–orbit coupling", "program": "dft", "known_error": "In our tests on 11 semiconductors with no atom heavier than tellurium, r²SCAN's split-off energies were typically 5% under the measured ones (in Carrier and Wei, arXiv:cond-mat/0403409), while its gaps are usually too narrow, and its spin splittings have had only one test against measurement (Sakano et al., arXiv:1205.3005)."}, "notes": ["The bands, and so the gap, were made self-consistent with spin–orbit coupling, with no atom moved.", "The crystal has an inversion, which with time reversal keeps every level twofold, so no band's spins are split.", "Coordinates of k are in the reciprocal axes of the conventional cell.", "The remaining notes are on the crystal's structure and ground state.", "Without spin–orbit coupling, a narrow gap in r²SCAN+rVV10 of a compound of Sb, Te, Hg or Tl can be too wide as well as too narrow."], "structure": {"cell": {"a": 7.945, "b": 9.168, "c": 13.774, "alpha": 73.03, "beta": 89.31, "gamma": 85.92}, "sites": [["Tl", "2i", 0.0087, 0.2796, 0.3867], ["Tl", "2i", 0.256, 0.5888, 0.919], ["Tl", "2i", 0.2882, 0.0211, 0.9284], ["Tl", "2i", 0.4422, 0.2389, 0.5151], ["Ta", "2i", 0.1618, 0.8915, 0.3106], ["Ta", "2i", 0.3791, 0.6305, 0.1986], ["Se", "2i", 0.0497, 0.3107, 0.6186], ["Se", "2i", 0.0974, 0.5517, 0.1499], ["Se", "2i", 0.1061, 0.9237, 0.7461], ["Se", "2i", 0.1065, 0.8179, 0.128], ["Se", "2i", 0.1483, 0.1463, 0.1659], ["Se", "2i", 0.2289, 0.9624, 0.4615], ["Se", "2i", 0.2378, 0.5962, 0.3915], ["Se", "2i", 0.374, 0.5108, 0.6837], ["Se", "2i", 0.4483, 0.3378, 0.253], ["Se", "2i", 0.4739, 0.8696, 0.2507], ["Se", "2i", 0.4779, 0.2929, 0.9651]], "relaxed_in": "r²SCAN+rVV10", "starting_structure": "a measured one from the Crystallography Open Database"}, "values": {"r²SCAN_gap_without_the_coupling_eV": 1.21, "r²SCAN_gap_with_the_coupling_eV": 1.18, "valence_top_at": "near k = (−0.08, 0.42, 0.25)", "conduction_bottom_at": "near k = (0.25, 0.54, 0.42)", "valence_spin_splitting_meV": 0, "valence_spin_splitting_coefficient_α_eV_Å": 0, "conduction_spin_splitting_meV": 0, "conduction_spin_splitting_coefficient_α_eV_Å": 0}, "ground_state": {"method": "r²SCAN+rVV10", "program": "dft", "energy_above_hull_meV_per_atom": 0, "magnetic_order": "none"}, "notes_on_the_results": {"notes": ["Without the coupling, neither edge is a threefold level that lies clear of the other bands, so no split-off energy is given."]}, "run_times": {"this_property": ["r²SCAN single point, 2 runs (34 atoms): 22 s (18 k-points) and 1.7 min (48 k-points) on 16 vCPUs (Intel Xeon).", "r²SCAN single point with band energies, 3 runs (34 atoms, 18 k-points): from 41 s (bands at 82 k-points) to 1.7 min (bands at 83 k-points) on 16 vCPUs, summing to 3.5 min.", "r²SCAN+SOC single point with band energies (34 atoms, 18 k-points, with a search for the band edges over many further k-points): 60 s on 16 vCPUs (AMD EPYC).", "Together these used 1.7 vCPU-hours."]}}